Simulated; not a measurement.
{"formula": "LiInMo3O8", "space_group": "P3m1", "property": "point defect", "of": {"defect": "Mo vacancy"}, "method": {"name": "HSE06 supercell at one k-point, with the atoms held where r²SCAN left them after a search in PBEsol, and corrected for its size", "program": "VASP 6.6.1, with our DFT code for the band gap and the permittivities, and pydefect 0.10.1 for the correction"}, "notes": ["Charges from +2 to −4 were calculated, in a supercell of 78 atoms whose images lie 9.9 Å apart. There, at one mean-value k-point, away from Γ, VASP relaxed 56 defect structures with PBEsol, and then, with r²SCAN, the best at each charge that the defect held. A relaxation stops, often at its first step in the second functional, once it is predicted to gain under 4 meV more in the first or 8 meV in the second, and that gain is counted. One that runs out of steps may have up to 50 meV left. The size correction (after Kumagai and Oba) uses a static permittivity of 8.5 to 16.1 by axis.", "VASP then ran HSE06 on six of the defect's structures and on the perfect cell, with the atoms held. Those are the states that were stable in r²SCAN or might become so, and the hybrid hasn't tested any other charge. The valence-band top is the perfect cell's highest level, moved by r²SCAN's step from its k-point to the true top, and the gap of 2.7 eV is HSE06's by our DFT code.", "At a charge of −2 or above, the vacancy's holes can bond the anions around it in many ways. So further starting structures brought those anions together, or moved one towards the empty site. The most promising new structures, if any, were also relaxed in r²SCAN, and count where it finds them clearly lower. A still lower one isn't ruled out.", "The remaining notes are on the crystal's structure and ground state.", "The gap in r²SCAN is typically 20 to 30% too narrow, by our tests."], "caution": "Some of these results are doubtful; see the notes after them.", "structure": {"cell": {"a": 5.737, "c": 5.02}, "sites": [["Li", "1a", 0, 0, 0], ["In", "1b", "1/3", "2/3", 0.0331], ["Mo", "3d", 0.813, 0.187, 0.555], ["O", "1a", 0, 0, 0.3604], ["O", "1c", "2/3", "1/3", 0.8352], ["O", "3d", 0.1587, 0.8413, 0.7795], ["O", "3d", 0.5007, 0.4993, 0.3174]], "relaxed_in": "r²SCAN", "starting_structure": "a calculated one from the Materials Project"}, "values": {"host_band_gap_eV": 2.68, "stable_charges": null, "transition_levels": [{"charges": "+2/+1", "above_valence_band_eV": null, "below_conduction_band_eV": null}, {"charges": "+1/0", "above_valence_band_eV": 0.98, "below_conduction_band_eV": 1.7}, {"charges": "0/-1", "above_valence_band_eV": null, "below_conduction_band_eV": null}, {"charges": "-1/-2", "above_valence_band_eV": null, "below_conduction_band_eV": null}]}, "ground_state": {"method": "r²SCAN", "program": "our DFT code", "energy_above_hull_meV_per_atom": 0, "magnetic_order": "none"}, "notes_on_the_results": {"notes": ["A hybrid can put a charge's structures and spins in another order than r²SCAN does, and tends to favour bonds between anions. So any other one that r²SCAN had relaxed was to be repeated too, if by r²SCAN's differences of energy it would come within 0.2 eV of being stable in HSE06, or within 0.8 eV where it has more such bonds than r²SCAN's choice. That added one run, at a charge of 0, but that changes none of the stable states.", "The level (+1/0) lies 0.98 eV above the valence-band top and 1.70 eV below the conduction-band bottom.", "At a charge of −2, its 6 nearest O (at first 1.96 to 2.10 Å away) move by up to 0.2 Å outwards and 0.1 Å inwards. At a charge of −1, with one unpaired electron and 57% of the atoms' spin on one Mo, its 6 nearest O (at first 1.96 to 2.10 Å away) move by up to 0.2 Å outwards and 0.1 Å inwards. At a charge of 0, its 6 nearest O (at first 1.96 to 2.10 Å away) move by up to 0.2 Å outwards and 0.1 Å inwards. At a charge of +1, with one unpaired electron and 76% of the atoms' spin on two Mo, its 6 nearest O (at first 1.96 to 2.10 Å away) move by up to 0.2 Å outwards and 0.1 Å inwards. At a charge of +2, its 6 nearest O (at first 1.96 to 2.10 Å away) move by up to 0.3 Å outwards and 0.2 Å inwards.", "At a charge of +2, HSE06 leaves a force of 0.8 eV/Å, net of any in the perfect cell, on an atom, so that state might gain up to some tenths of an eV by relaxing.", "The charge +1 is stable by only 0.11 eV, which is within this method's error, so it may not be stable at all. In such a compound of Mo, HSE06's gap may be too wide as well as too narrow, and the levels' depths err with it.", "Separate calculations, on this crystal or similar ones, suggest that, at a charge of −2, the vacancy may have a lower structure than this search found, in which an atom of another element has left its own site for the empty one. So the values that this is estimated to change most aren't given, and others may be off by some tenths of an eV. The other values and notes are for the structures that were found, which may persist behind a barrier that wasn't calculated.", "At one or more charges, the potentials at the distant atoms, on which the correction for the supercell's size is aligned, disagree among themselves. So that correction is unusually uncertain there, and the values that it's likeliest to spoil aren't given."], "on_the_method": {"known_error": "This sort of defect wasn't checked systematically, but donors' levels deeper than 0.1 eV were 0.3 eV from measured ones on average, and anion vacancies' 0.5 eV."}}, "run_times": {"this_property": ["Our DFT code, r²SCAN single point (13 atoms, 80 k-points): 7 s on 4 vCPUs (Intel Xeon).", "Our DFT code, HSE06 single point with band energies (13 atoms, 80 k-points, bands at 2 k-points): 38 s on 16 vCPUs (Intel Xeon).", "Our DFT code, r²SCAN single point with band energies (13 atoms, 150 k-points, bands at 4 k-points): 11 s on 4 vCPUs (Intel Xeon).", "Our DFT code, r²SCAN DFPT Γ-point phonons, permittivity and Born charges with their ground state (13 atoms, 150 k-points, further k-points of its own for the field's response): 49 s on 16 vCPUs (Intel Xeon).", "pydefect, finite-size charge corrections, 56 runs: 2 to 6 s each on 4 vCPUs, summing to 2.4 min.", "Its runs, timed or not, include those on the perfect crystal, and the semilocal search for the defect's structures."]}}